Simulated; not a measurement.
{"formula": "MnAs", "space_group": "P6_3/mmc", "property": "relaxed structure and ground state", "method": {"name": "BEEF-vdW", "program": "VASP 6.6.1", "in_general": "The crystal is relaxed with density functional theory in VASP, a plane-wave PAW code, using BEEF-vdW, a nonlocal van der Waals functional that was trained on molecules, solids and surfaces, with spin. DFT starts from a learned potential's guess (PET-MAD or PET-OMat) where that lies near the starting structure, and from the starting structure too where the guess goes far. A few collinear magnetic orders are tried wherever a moment survives, and the relaxation keeps the starting symmetry unless such an order lowers it. All this is at 0 K, for perfectly ordered crystals, without zero-point energy, spin–orbit coupling or a Hubbard U. VASP gives the energies, forces and stresses, and our own optimiser moves the atoms and the cell, with the stress corrected for the finite cutoff.", "caveats": ["It is sometimes given in P6₃mc, a subgroup of this structure's P6₃/mmc."]}, "values": {"volume_Å3_per_atom": 17.06, "density_g_per_cm3": 6.32, "formation_energy_eV_per_atom": -0.243, "band_gap_eV": 0.0, "magnetic_order": "ferromagnetic", "net_spin_moment_μB_per_formula_unit": 3.27, "largest_atomic_spin_moment_μB": 3.31}, "structure": {"cell": {"a": 3.755, "c": 5.588}, "sites": [["Mn", "2a", 0, 0, 0], ["As", "2c", "1/3", "2/3", 0.25]], "relaxed_in": "BEEF-vdW", "starting_structure": "a measured one from the Crystallography Open Database", "before_relaxation": {"space_group": "P6_3/mmc", "cell": {"a": 3.71, "c": 5.691}, "sites": [["Mn", "2a", 0, 0, 0], ["As", "2c", "1/3", "2/3", 0.25]]}}, "measured": ["Measured at an unlisted temperature: a = 3.710 Å and c = 5.691 Å (Wyckoff, Crystal Structures, volume 1, 1963; COD 9008898). That cell is probably in the old kX units, and so may be 0.2% too short. The relaxed volume is 0.6% larger."], "notes_on_the_results": {"notes": ["Relaxed MnAs: space group P6_3/mmc, 4 atoms in the primitive cell, 17.06 Å³ per atom, 6.32 g/cm³", "Neighbours: Mn has 6 As at 2.58 Å and 2 Mn at 2.79 Å [MnAs₆ octahedron, angles 87 to 93°]. As has 6 Mn at 2.58 Å.", "Formation energy: −0.243 eV per atom, from α-Mn (space group I-43m, taken as ferrimagnetic, unlike the real metal) and grey As (space group R-3m).", "Magnetism: ferromagnetic, with a net moment of 3.27 μB per formula unit (μ₀M = 1.116 T). The moments within atomic spheres, whose radii are about 0.4 of each atom's shortest bond and so grow with it, are Mn 3.31, As −0.14 μB.", "This is the lowest state found from eight collinear starts. On the structure relaxed from parallel spins, rougher runs with fewer k-points give the states these energies in meV per Mn, by the share of Mn–Mn pairs that are opposed: parallel, 0; half at 2.80 Å, none at 3.75 Å and none at 6.50 Å, +41; none at 2.80 Å, 2/3 at 3.75 Å and 1/3 at 6.50 Å, +90; none at 2.80 Å, 2/3 at 3.75 Å and 2/3 at 6.50 Å, +91; all at 2.80 Å, 2/3 at 3.75 Å and 2/3 at 6.50 Å, +97. With each relaxed and with the full k-points, the best other state lies 23 meV per Mn higher. The best other state turns over less often than the simplest orders do, as with two layers up and two down, or unevenly, as with one spin in four. The lowest of those simplest orders lies at +75 meV per Mn with the full k-points. The list leaves out further states, from +103 up.", "Band gap (BEEF-vdW): none, so it is a metal. The density of states at the Fermi level, averaged over about 0.1 eV, is 0.54 per eV per atom. Its spin polarisation is 10%, in favour of the majority spin."]}, "run_times": {"this_calculation": ["The learned potential PET-OMat, first guess at the structure, which DFT may not use (4 atoms): 8 s on 4 vCPUs (Intel Xeon).", "VASP, BEEF-vdW single point, 11 runs (spin-polarised): from 27 s (4 atoms, 100 k-points, light settings) to 4.0 min (8 atoms, 300 k-points, light settings) on 16 vCPUs, summing to 23 min.", "VASP, BEEF-vdW single point, 2 runs (16 atoms, 216 k-points, spin-polarised, light settings): 4.3 to 6.7 min each on 32 vCPUs (AMD EPYC).", "The learned potential PET-OMat, finite-difference Hessian to precondition DFT's relaxation, 7 runs: from 7 s to 11 s (both of those: 4 atoms) on 4 vCPUs, summing to 62 s.", "VASP, BEEF-vdW relaxation, 7 runs (spin-polarised): from 2.8 min (4 atoms, 384 k-points, 3 steps) to 10 min (8 atoms, 144 k-points, 6 steps) on 16 vCPUs, summing to 44 min.", "VASP, BEEF-vdW single point with band energies (4 atoms, 1,960 k-points, bands at 152 k-points, spin-polarised): 3.0 min on 16 vCPUs (AMD EPYC).", "Together these used 25 vCPU-hours."]}}